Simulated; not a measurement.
{"formula": "Ho2Rh3Sn5", "space_group": "Cmc2_1", "property": "relaxed structure and formation energy", "method": {"name": "r²SCAN", "program": "our DFT code", "known_error": "On compounds of trivalent lanthanides with 4f in the core in our tests, it missed measured volumes by 1.5% and five formation enthalpies by 0.1 eV per atom on average. Its competing phases and elements may have used any of our builds. Put on one zero, their energies agreed within 0.13 meV per atom in nine of ten, but about one magnetic run in fifty ended in another state."}, "notes": ["A learned potential took the relaxation's first steps, and DFT finished it. No distortion of lower symmetry was looked for, except any that an order of spins or orbitals brings, so the crystal may be unstable against one.", "The values with spin–orbit coupling rest on a further run, with no atom moved. All the others leave it out. The coupling's change in the states at the Fermi level is from a coarse mesh of k-points, which in our tests left it up to 0.06 per eV per atom off.", "The hull is built from a list of measured and predicted phases of these elements, in the same method. Most of those were relaxed by a learned potential and then loosely by DFT, which in a few left the potential's cell as it was.", "The states at the Fermi level are averaged over about 0.1 eV.", "A label such as Ho1 counts that element's sites, in the structure's order.", "Ho is calculated as trivalent, with its 4f electrons held in the core, so their moment and levels are left out. Its PAW file is pslibrary's, regenerated with an added f projector that was set by agreement with VASP.", "Holding 4f in the core leaves false steps in formation energy from one lanthanide to the next. The energy above the hull mostly cancels these steps. r²SCAN puts grey tin, the reference for Sn, about 0.1 eV per atom too far below white tin, the metal (against the real difference in Mehl et al., arXiv:2010.07168). So a metal's formation energy can be about 0.1 eV too high for each Sn atom, as our fit to measured intermetallics also finds, with a wide scatter. That changes its energy above the hull only where elemental Sn is a competing phase. A frozen 4f shell overstates the lanthanides' contraction.", "Its values with spin–orbit coupling are our DFT code's without it, plus the changes that VASP finds in r²SCAN, since our DFT code can't add it with our PAW files that hold 4f electrons in the core."], "structure": {"cell": {"a": 4.389, "b": 26.331, "c": 7.206}, "sites": [["Ho", "4a", 0, 0.0247, 0], ["Ho", "4a", 0, 0.3287, 0.0241], ["Rh", "4a", 0, 0.1064, 0.7463], ["Rh", "4a", 0, 0.2775, 0.5313], ["Rh", "4a", 0, 0.4498, 0.7772], ["Sn", "4a", 0, 0.0963, 0.3757], ["Sn", "4a", 0, 0.2053, 0.8159], ["Sn", "4a", 0, 0.2099, 0.245], ["Sn", "4a", 0, 0.3801, 0.4936], ["Sn", "4a", 0, 0.4528, 0.1612]], "relaxed_in": "r²SCAN", "before_relaxation": {"source": "a calculated one from the Materials Project", "space_group": "Cmc2_1", "cell": {"a": 4.391, "b": 26.566, "c": 7.34}, "sites": [["Ho", "4a", 0, 0.0241, 0], ["Ho", "4a", 0, 0.3274, 0.0193], ["Rh", "4a", 0, 0.106, 0.7458], ["Rh", "4a", 0, 0.2766, 0.529], ["Rh", "4a", 0, 0.4499, 0.7826], ["Sn", "4a", 0, 0.0964, 0.378], ["Sn", "4a", 0, 0.2047, 0.8135], ["Sn", "4a", 0, 0.2095, 0.2419], ["Sn", "4a", 0, 0.3806, 0.4949], ["Sn", "4a", 0, 0.4524, 0.1615]]}}, "values": {"formation_energy_eV_per_atom": -0.752, "energy_above_hull_meV_per_atom": 0, "band_gap_eV": 0.0, "states_at_fermi_level_per_eV_per_atom": 0.39, "unenhanced_sommerfeld_coefficient_mJ_per_K2_per_mol_of_atoms": 0.92, "density_g_per_cm3": 9.83, "volume_Å3_per_atom": 20.82, "magnetic_order_without_4f_moments": "none", "formation_energy_with_spin_orbit_eV_per_atom": -0.747, "band_gap_with_spin_orbit_eV": 0.0, "states_at_fermi_level_with_spin_orbit_per_eV_per_atom": 0.39, "dimensions_of_bonding": 3, "is_polar": true, "nearest_neighbours_Å": {"Rh–Sn": 2.61, "Ho–Rh": 2.82, "Ho–Sn": 3.12}, "neighbours": {"Ho1": "5 Rh (1 at 2.82, 2 at 3.04 and 2 at 3.36 Å) and 8 Sn at 3.12 to 3.34 Å", "Ho2": "10 Sn at 3.14 to 3.64 Å and 5 Rh (2 at 3.21, 2 at 3.55 and 1 at 3.65 Å) [1 more Sn at 4.06 Å]", "Rh1": "6 Sn at 2.65 to 2.85 Å and 3 Ho (1 at 2.82 and 2 at 3.21 Å)", "Rh2": "7 Sn at 2.70 to 2.80 Å and 2 Ho at 3.55 Å", "Rh3": "5 Sn at 2.61 to 2.77 Å and 4 Ho (2 at 3.04 and 2 at 3.36 Å)", "Sn1": "3 Rh (2 at 2.61 and 1 at 2.68 Å), 3 Sn (1 at 3.14 and 2 at 3.27 Å) and 4 Ho (2 at 3.14, 1 at 3.30 and 1 at 3.31 Å)", "Sn2": "4 Rh (1 at 2.65, 2 at 2.73 and 1 at 2.80 Å), 5 Sn (1 at 3.09, 2 at 3.17 and 2 at 3.39 Å) and 3 Ho (2 at 3.17 and 1 at 3.58 Å)", "Sn3": "3 Rh (2 at 2.70 and 1 at 2.72 Å), 4 Sn (1 at 3.09, 1 at 3.14 and 2 at 3.17 Å) and 3 Ho (2 at 3.15 and 1 at 3.51 Å)", "Sn4": "4 Rh (1 at 2.72, 1 at 2.75 and 2 at 2.85 Å), 3 Sn (1 at 3.07 and 2 at 3.39 Å) and 3 Ho (2 at 3.33 and 1 at 3.64 Å) [2 more Sn at 3.58 Å]", "Sn5": "4 Rh (1 at 2.70, 2 at 2.76 and 1 at 2.77 Å), 3 Sn (1 at 3.07 and 2 at 3.27 Å) and 5 Ho (2 at 3.12, 2 at 3.34 and 1 at 3.41 Å)"}, "shortest_distances_of_other_pairs_Å": {"Ho–Ho": 3.83}, "lowest_mixture_of_other_formulas": [{"formula": "Ho5Rh8Sn15", "space_group": "Pm", "share_of_atoms": 0.817, "formation_energy_eV_per_atom": -0.69, "structure_is_by_analogy": true}, {"formula": "HoRhSn", "space_group": "P-62m", "share_of_atoms": 0.113, "formation_energy_eV_per_atom": -0.978, "structure_is_from": "the Materials Project"}, {"formula": "Ho4Rh7Sn6", "space_group": "Im-3m", "share_of_atoms": 0.071, "formation_energy_eV_per_atom": -0.878, "structure_is_from": "Alexandria"}], "energy_above_that_mixture_meV_per_atom": -16}, "notes_on_the_results": {"notes": ["The formation energy is relative to hcp Ho (taken without spin, though weak 5d moments would lower that metal by about 20 meV per atom in r²SCAN with 4f frozen), fcc Rh and grey Sn.", "Learned potentials relaxed some other structures of this formula and put them higher, and DFT didn't calculate them. The nearest are in space groups C2/c and Ibam, and are estimated to lie about 90 and 95 meV per atom higher.", "The relaxed crystal is itself among the listed phases, one from the Materials Project, and the Materials Project or the COD lists a sample in its space group.", "No lower state came from starting with parallel spins."]}, "run_times": {"relaxation_and_ground_state": ["The learned potential PET-OMat, first guess at the structure, which DFT may not use (20 atoms): 18 s on 4 vCPUs (AMD EPYC).", "Our DFT code, r²SCAN single point, 5 runs (20 atoms): from 33 s (80 k-points, light settings) to 2.5 min (80 k-points, spin-polarised, light settings) on 4 vCPUs (Intel Xeon), summing to 7.2 min.", "Our DFT code, r²SCAN relaxation (20 atoms, 135 k-points, 6 steps): 2.3 min on 4 vCPUs (Intel Xeon 6975P-C).", "Our DFT code, r²SCAN relaxation (20 atoms, 288 k-points, 5 steps): 6 s on one H100 GPU.", "Our DFT code, r²SCAN single point with band energies (20 atoms, 120 k-points, bands at 123 k-points): 4.1 min on 4 vCPUs (Intel Xeon Platinum 8259CL)."]}}